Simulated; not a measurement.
{"formula": "Pd3Sn", "space_group": "Pm-3m", "property": "phonon-limited electrical resistivity", "method": {"name": "An attempt at harmonic phonons and their coupling to the electrons by linear response in r²SCAN, without spin–orbit coupling, and then at the Boltzmann equation, whose result our own script scales to the converged plasma energy", "program": "dft"}, "notes": ["The DFT code relaxed the crystal again in r²SCAN, where its volume is the same. Linear response gave its harmonic phonons and their coupling to the electrons, on a mesh that stands for a supercell 12 Å wide. The electrons' smearing of 0.4 eV, with which the phonons were calculated, can hide a weak charge-density wave. For the sums over the Fermi surface, the phonons and their coupling were interpolated onto a much denser mesh."], "caution": "Some of these results are doubtful; see the notes after them.", "structure": {"cell": {"a": 4.002}, "sites": [["Pd", "3c", 0, 0.5, 0.5], ["Sn", "1a", 0, 0, 0]], "relaxed_in": "r²SCAN", "starting_structure": "a measured one from the Crystallography Open Database"}, "values": {"resistivity_300K_microohm_cm": null}, "ground_state": {"method": "r²SCAN", "program": "dft", "energy_above_hull_meV_per_atom": 0, "magnetic_order": "none"}, "notes_on_the_results": {"notes": ["No value is given. Its Fermi surface has features that are too fine for the mesh. There were 4 runs, in which the phonons' mesh, the k-points and the Fermi surface's mesh stood for supercells of the following widths. At 12, 36 and 96 Å, the Fermi surface wasn't well resolved, and λ was 0.13. At 12, 36 and 128 Å, the same happened. At 12, 36 and 168 Å, the same happened. At 12, 36 and 224 Å, the same happened. No larger mesh was tried, by our limits on a calculation's memory and time.", "The run's numbers follow all the same. They may be far off.", "By the Boltzmann equation, phonons give a perfect crystal 24.2 μΩ cm at 300 K.", "Carriers, in r²SCAN: a plasma energy of 2.21 eV, 0.21 states per eV per atom at the Fermi level, and a root mean square speed of 0.37 × 10⁶ m/s.", "Scattering: λ = 0.13, and λ_tr = 0.12 with each collision counted by how much it turns the current. Half of λ_tr comes from phonons under 11.9 meV. The lifetime, by Drude's formula, is 41.3 fs.", "In μΩ cm, the resistivity is 1207 λ_tr over the square of the plasma energy in eV, times 0.98 for how fully 300 K excites the phonons, and times 0.87 for the rest: the current favours the states that scatter least, and the bands change within kT of the Fermi level. With only the temperature and the phonons' excitation changed, as in Ziman's formula, it rises by 0.348% per K at 300 K, and falls to 4.70 μΩ cm at 77 K, where that formula errs high. Half of the resistivity at 77 K comes from phonons under 10.6 meV.", "The mean free path, weighted by the current, is 32.7 nm. A square wire 8 nm wide along an edge of the cubic cell would have 99.1 μΩ cm, if its walls scatter every electron diffusely. Wires in other directions may differ: in our two tests on cubic metals, they gave up to 7% more in NiAl, and about twice as much in ReO₃.", "By Drude's formula, the resistivity is scaled from the plasma energy on the Fermi surface's mesh to the converged one. The mean free path isn't scaled, and its change with the mesh isn't given. With an eighth of the points on the mesh for the Fermi surface, the resistivity comes out within 1%, and the wire's differs by under 1%. The density of states on the mesh for the Fermi surface is 25% below the converged one, so λ is probably about as much too low. The figure that is given for the states at the Fermi level is the converged one, and not the mesh's. These numbers are from the run at 12, 36 and 224 Å. The phonons were calculated directly at none of the wavevectors that would double the primitive cell, so an instability there could be missed.", "The remaining notes are on the crystal's structure and ground state.", "Learned potentials relaxed some other structures of this formula and put them higher, and DFT didn't calculate them, so one may still be lower.", "Spin–orbit coupling takes the ground state's density of states at the Fermi level from 0.21 to 0.16 per eV per atom."], "on_the_method": {"known_error": "In our tests it gave 0.35 to 1.6 times the measured resistivities of 37 compounds, and typically 0.85 times. Those runs had passed the checks that this one failed."}}, "run_times": {"this_property": ["r²SCAN single point (4 atoms, 128 k-points): 2 s on 4 vCPUs (AMD EPYC 9R45).", "r²SCAN relaxation, 2 runs (4 atoms): 4 s (9×9×9 k-mesh, 4 steps) and 7 s (3,456 k-points, 2 steps) on 4 vCPUs (Intel Xeon 6975P-C).", "r²SCAN DFPT electron–phonon coupling with its ground state, Boltzmann resistivity and Eliashberg equations, 2 runs (4 atoms, 9×9×9 k-mesh, 3×3×3 q-mesh): 3.2 min (24×24×24 fine k- and q-mesh) and 10 min (32×32×32 fine k- and q-mesh) on 16 vCPUs.", "r²SCAN DFPT electron–phonon coupling with its ground state, Boltzmann resistivity and Eliashberg equations, 2 runs (4 atoms, 9×9×9 k-mesh, 3×3×3 q-mesh): 7.2 min (42×42×42 fine k- and q-mesh) and 7.8 min (56×56×56 fine k- and q-mesh) on 60 vCPUs (Intel Xeon).", "Together these used 18 vCPU-hours."]}}